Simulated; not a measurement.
{"step": "C2H5* → CH3CH* + H*", "face": "Ni(111)", "about": "Part of a network of reactions for the thermal atomic layer deposition of Ni on itself. The slab was cut from the crystal at rev-vdW-DF2's lattice (a = 3.497 Å), and is 6.1 Å thick, with its lowest 50% of atoms held. It's a magnet in rev-vdW-DF2, with up to 0.7 μB on an atom, and the learned potentials that proposed its structures take no spin. In rev-vdW-DF2's tests of this slab with Cl, CO and an adatom, a finer k-mesh than the energies' moved an energy of adsorption by up to 0.01 eV (0.8%), a wider cell (where the site was the same) by 0.007 eV (0.4%), and more held layers by 0.01 eV (0.6%), where the percentages are of those energies' mean size. r²SCAN+rVV10 makes the clean slab a stronger magnet than rev-vdW-DF2 does (0.81 μB an atom against 0.65), and can stand apart on it: counted from CH₄ and H₂, it puts a C atom 0.48 eV higher, against at most 0.13 on the pure metals without spin.", "method": "Plane-wave PAW DFT in our DFT code. rev-vdW-DF2 made the structures and vibrations, from starts that learned potentials proposed, and r²SCAN+rVV10, optB88-vdW and RPBE are single points on those structures. optB88-vdW is close kin to rev-vdW-DF2, so their agreement shows little, and RPBE has no dispersion, so it binds large fragments too weakly. A star marks what is adsorbed. Each fragment is alone in its cell on a clean face, where a film that grows is crowded and rough. Energies are electronic, with no zero-point energy unless they say so. The slab is Ni64, with its lowest 32 atoms held, in a cell of 0.85 nm² by 22.5 Å, with a dipole correction. Its k-mesh is 2×2 shifted for structures and 3×3 shifted for energies, which are extrapolated from a Gaussian smearing of 0.2 eV. Each energy had a search for lower electronic states. rev-vdW-DF2's also tested for a magnet, and the other methods have spin only where it found one. Wavenumbers are with the slab held still, so by the reduced mass the stretch of a bond to one of its atoms is too low, by up to about half where that atom is much the lighter. Reactants and products are each at their lowest found, and apart, from runs that aren't among those timed here. Atoms count as bonded within 1.22 times the sum of their covalent radii plus 0.1 Å, and hollows of different stacking aren't told apart.", "search": "The learned potential PET-MAD began 18 scans and 40 guesses with the bonds half made, and refined the lowest, which it also tried at 24 other places. Another learned potential climbed from 32 copies of the lowest tops. DFT tried 4 of the lowest paths, and a lower one may exist. Moves between sites and conformers are taken to be faster than the step. One calculator jumped between all these structures, which is the likely cause of any warning on its trajectory's energy.", "known_errors": ["Against 15 barriers of small molecules on Ru, Rh, Ir and NiAl, derived from measurements (three are those of functionals that match molecular beams, one of them RPBE), the mean absolute error was 0.41 eV (46% of the mean size) in rev-vdW-DF2, 0.50 (55%) in r²SCAN+rVV10, 0.35 (39%) in optB88-vdW and 0.16 (18%) in RPBE. On average rev-vdW-DF2 put the 7 from the gas 0.56 eV (77%) too low, the 5 splittings on the surface 0.29 eV (31%) too low and the 3 recombinations 0.28 eV (22%) too high. In rev-vdW-DF2, 29 differences between them of over 0.2 eV (0.87 on average) were 58% off, and 86% had the right sign. So rev-vdW-DF2 missed our pass mark (0.2 eV and 25%, with differences under 50% off and 85% right in sign). RPBE met it. Trends between faces are barely tested. No measured case had a halogen, a precursor or a large ligand, or was on Mo or a silicide.", "A random 162 steps were searched again on PET-MAD alone, about three times as hard and from another seed. In rev-vdW-DF2 its top was over 0.1 eV lower (about 14% of a typical barrier) in 24, and that much higher in 11. Only 10 of the lower ones were converged saddles that lead to the products, and those were at most 0.5 eV lower.", "As a test of the program alone, VASP made r²SCAN+rVV10 single points on the same structures for 1099 steps of smaller fragments without spin. Its barriers differed from our DFT code's by a mean 0.004 eV (0.6% of their mean size), and by at most 0.03."], "outcome": "The top is a saddle that was converged on DFT's forces, with a negative curvature along its mode. DFT relaxations from its two sides gave the structures before and after it. Those could stop at 0.05 eV/Å, so either may be a shelf and no true minimum.", "top_above_the_reactants_eV": {"rev-vdW-DF2": 0.41, "r²SCAN+rVV10": 0.5, "optB88-vdW": 0.47, "RPBE": 0.48, "range": "0.09 eV, 19% of their mean size (0.09 eV without RPBE)"}, "reaction_energy_eV": {"rev-vdW-DF2": -0.27, "r²SCAN+rVV10": -0.15, "optB88-vdW": -0.22, "RPBE": -0.19, "range": "0.12 eV, 58% of their mean size (0.12 eV without RPBE)", "signs": "agree"}, "rates": {"about": "By transition-state theory, at kT/h over the highest in free energy of the top and the two sides, with no tunnelling, diffusion or count of equivalent paths. Where two fragments meet, a constant is per site, and is to be multiplied by both coverages. The adsorbate's atoms vibrate harmonically on a rigid slab, with imaginary modes and those under 50 cm⁻¹ raised to that, which understates the entropy of what is loosely bound.", "°C": [200, 300, 400], "forward": {"rev-vdW-DF2_zero_point_change_to_the_top_eV": -0.14, "rev-vdW-DF2_prefactor_over_the_top_at_300_°C_per_s": "6.7e+12", "log10_rate_constant_per_s": {"rev-vdW-DF2": [9.8, 10.4, 10.8], "r²SCAN+rVV10": [8.8, 9.6, 10.1], "optB88-vdW": [9.2, 9.9, 10.4], "RPBE": [9.1, 9.8, 10.3], "range": [1.0, 0.8, 0.7], "range_without_RPBE": [1.0, 0.8, 0.7]}}, "backward": {"rev-vdW-DF2_zero_point_change_to_the_top_eV": -0.01, "rev-vdW-DF2_prefactor_over_the_top_at_300_°C_per_s": "1.5e+13", "log10_rate_constant_per_s": {"rev-vdW-DF2": [5.9, 7.2, 8.2], "r²SCAN+rVV10": [6.2, 7.5, 8.4], "optB88-vdW": [5.9, 7.2, 8.1], "RPBE": [6.1, 7.4, 8.3], "range": [0.3, 0.3, 0.3], "range_without_RPBE": [0.3, 0.3, 0.3]}}}, "in_rev-vdW-DF2": {"apart": {"C2H5*": "C to 3 Ni", "CH3CH*": "C to 3 Ni; H to 1 Ni", "H*": "H to 3 Ni"}, "along_the_path": {"before": {"eV_against_the_top_on_the_structures_mesh": -0.42, "parting_C1–H3_Å": 1.14, "bonded": "C to 3 Ni; H to 1 Ni"}, "top": {"eV_against_the_top_on_the_structures_mesh": 0.0, "parting_C1–H3_Å": 1.61, "bonded": "C to 3 Ni; H to 1 Ni (×2)"}, "after": {"eV_against_the_top_on_the_structures_mesh": -0.66, "parting_C1–H3_Å": 2.67, "bonded": "C to 3 Ni; H to 1 Ni; H to 3 Ni"}}, "at_the_top": {"bonds_to_the_slab_Å": {"C1–Ni(s)": [1.93, 1.98, 2.08], "H2–Ni(s)": [1.73], "H3–Ni(s)": [1.51]}, "own_bonds_Å": {"C1–H2": 1.17, "C1–C4": 1.53, "C4–H5": 1.1, "C4–H6": 1.1, "C4–H7": 1.1}, "bader_charge_e": -0.31, "bader_charges_e": {"C1": -0.35, "H2": -0.01, "H3": -0.05, "C4": 0.04, "H5": 0.02, "H6": 0.02, "H7": 0.03}, "work_function_eV": {"clean": 5.33, "with_it": 4.69}, "d_band_centre_of_the_bonded_atoms_when_clean_eV": -1.46, "moment_of_the_cell_μB": {"clean": 41.45, "with_it": 40.47}, "largest_move_of_a_slab_atom_Å": 0.09, "wavenumbers_cm-1": "863i 102 123 186 240 277 407 471 841 972 975 1006 1340 1399 1419 1424 1806 2270 2916 2977 3015", "structure_Å": "C1 0.00 0.00 1.44; H2 -0.96 0.60 1.72; H3 0.89 1.34 1.42; C4 0.41 -0.61 2.78; H5 0.48 0.17 3.56; H6 1.38 -1.12 2.71; H7 -0.35 -1.34 3.10; Ni(s) -0.07 -1.43 0.08; Ni(s) -1.37 0.69 0.04; Ni(s) 1.18 0.70 0.08"}}, "run_times": ["a search for a fragment's poses with the learned potential PET-MAD (71 atoms): 224 s on 16 vCPUs (Intel Xeon).", "a search for a step's saddles with the learned potential PET-MAD (71 atoms): 535 s on 16 vCPUs (AMD EPYC).", "rev-vdW-DF2 search for a saddle and its ends in our DFT code, with the learned potential PET-MAD choosing the steps, 2 runs (71 atoms): 689 to 1,179 s each on 16 vCPUs (AMD EPYC).", "rev-vdW-DF2 relaxation of a slab in our DFT code (64 atoms): 78 s on 16 vCPUs (AMD EPYC).", "rev-vdW-DF2 single point on a slab in our DFT code, with a search for lower electronic states, 3 runs (64 to 71 atoms): 145 to 168 s each on 16 vCPUs (AMD EPYC, Intel Xeon).", "r²SCAN+rVV10 single point on a slab in our DFT code, with a search for lower electronic states, 2 runs (64 to 71 atoms): 467 to 550 s each on 16 vCPUs (AMD EPYC, Intel Xeon).", "optB88-vdW single point on a slab in our DFT code, with a search for lower electronic states, 2 runs (64 to 71 atoms): 158 to 309 s each on 16 vCPUs (AMD EPYC, Intel Xeon).", "RPBE single point on a slab in our DFT code, with a search for lower electronic states, 2 runs (64 to 71 atoms): 316 to 358 s each on 16 vCPUs (Intel Xeon).", "searches for saddles and their ends with a learned potential, and not DFT (71 atoms): 20 s on one shared H100.", "rev-vdW-DF2 force constants of an adsorbate by finite differences in our DFT code, 2 runs (71 atoms): 598 to 639 s each on 16 vCPUs (AMD EPYC, Intel Xeon)."]}